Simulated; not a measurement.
{"formula": "Fr2Fe3F8", "space_group": "C2/m", "property": "refractive index and optical absorption", "method": {"name": "r²SCAN+U by independent particles, moved to HSE06's gap, without excitons, local fields, phonons or spin–orbit coupling", "program": "dft", "known_error": "We have no test on magnets, and in our tests on 54 other crystals with direct gaps over 1.2 eV, it missed the refractive index measured below the gap by 3% on average."}, "notes": ["In a magnet one shift for all transitions is crude, and those within an ion's own shell, which colour many such crystals, are missing.", "The onsets share the error of HSE06's gap. In our tests on 44 magnetic insulators of 3d metals, HSE06 missed the measured gap, mostly an edge of absorption, by 0.7 eV on average, and was usually too wide.", "The remaining notes are on the crystal's structure and ground state.", "Nearly all the compounds of Fr from which the hull is built are copies of like elements' compounds, so a missing competing phase is likelier than usual.", "In our tests on five chlorides and bromides, the gap in r²SCAN with a U was up to 1.5 eV too narrow. We have tested no fluoride, whose gap may be several eV too narrow.", "r²SCAN+U can choose the wrong magnetic order, or give one to a crystal that really has none."], "caution": "Some of these results are doubtful; see the notes after them.", "structure": {"cell": {"a": 14.117, "b": 6.651, "c": 5.549, "beta": 108.65}, "sites": [["Fr", "4i", 0.279, 0, 0.8131], ["Fe", "2a", 0, 0, 0], ["Fe", "4h", 0, 0.256, 0.5], ["F", "4i", 0.0801, 0, 0.3981], ["F", "4i", 0.4059, 0, 0.4918], ["F", "8j", 0.0789, 0.2098, 0.8688]], "relaxed_in": "r²SCAN+U (U = 2.5 eV on Fe)", "starting_structure": "a guess, made by putting other elements into a known structure and scaling its cell"}, "values": {"refractive_index_at_long_wavelengths": 1.53, "electronic_permittivity": 2.35, "refractive_index_at_589_nm": 1.55, "refractive_index_at_589_nm_by_polarisation": {"at 33° from a": 1.54, "at 14° from c": 1.55, "along b": 1.55}, "birefringence_at_long_wavelengths": 0.014, "birefringence_at_589_nm": 0.015, "abbe_number": 58, "onset_of_direct_absorption_at_1_per_μm_eV": 4.23, "onset_above_band_gap_eV": 1.33, "onset_of_direct_absorption_at_10_per_μm_eV": 7.39, "direct_absorption_at_589_nm_per_μm": 0, "efficiency_of_an_ideal_solar_cell_0.5_μm_thick_by_direct_absorption_percent": 0.0}, "ground_state": {"method": "r²SCAN+U", "program": "dft", "energy_above_hull_meV_per_atom": 32, "magnetic_order": "ferromagnetic", "kind_of_order_is_decided_in_this_method": false}, "notes_on_the_results": {"notes": ["Every transition is moved up by 0.47 eV, which makes the least direct gap 3.10 eV, as in HSE06. The band gap in HSE06 is 2.90 eV, and without a phonon or the flip of a spin nothing is absorbed between the two.", "The transition across r²SCAN+U's least direct gap, at Γ, is forbidden or nearly so: its Kane energy 2|p|²/m is under 0.01 eV. No transition at that point up to 3.0 eV higher has a mean Kane energy of 1 eV.", "Direct absorption that is under 1 per μm, but can still matter in a thick piece, begins at the least direct gap of 3.10 eV.", "Some polarisation reaches 1 per μm at 4.14 eV, but from 4.87 to 5.26 eV none does, and only at 6.27 eV do they all. The first polarisation lies along b and the last at 38° from a, 90° apart. In between, the strongest absorption falls back to 0.39 per μm, at 4.98 eV.", "Sunlight (AM1.5G) offers 2.4 mA/cm² above the band gap of 2.90 eV, of which a film 500 nm thick on a mirror, with no reflection at its front, absorbs 0.0 by direct transitions. With only the radiative loss of a perfect absorber with that gap, a film's efficiency would be 0.0%.", "A weaker band lies below the main absorption, and the onset at 1 per μm may be either's.", "The remaining notes are on the crystal's structure and ground state.", "The magnetic order is undecided, since the lowest states are too close to rank with confidence."]}, "run_times": {"this_property": ["HSE06 single point with band energies (13 atoms, 32 k-points, bands at 3 k-points, spin-polarised): 43 s on 32 vCPUs (Intel Xeon).", "r²SCAN+U single point with independent-particle optics, 2 runs (13 atoms, 160 k-points, spin-polarised): 66 s (1 k-point for the optics, 39 empty bands) and 17 min (64 empty bands, k·p interpolation between the k-points) on 16 vCPUs (Intel Xeon).", "Together these used 5.2 vCPU-hours."]}}